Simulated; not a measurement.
{"material": "amorphous Al₇₁Ti₂₉ oxide", "nominal_atomic_percent": {"Al": 26.84, "O": 62.19, "Ti": 10.96}, "how_its_cells_were_made": "The learned potential PET-MAD-S 1.6 cooled 6 melts of about 100 atoms (starting temperature 3000 to 3600 K) at 65 to 79 K/ps, with its pressure corrected to DFT's, to 45% of their starting temperature, and then to 300 K in a few ps. VASP, in r²SCAN+rVV10 without spin, then relaxed each glass's atoms and volume at 0 K. Springs kept the hot anions from pairing. So fast a quench leaves more disorder than a real glass has, and the composition may really crystallise or unmix.", "cell": "Number 4 of 6. One cell's values scatter about the glass's.", "atoms_in_the_cell": {"Al": 28, "O": 64, "Ti": 11}, "structure": {"method": "A learned potential's quench, last relaxed in r²SCAN+rVV10 by our DFT code.", "cubic_cell_side_angstrom": 10.28, "positions_angstrom": {"Al": [[0.59, 1.2, 2.88], [7.28, 4.25, 0.44], [6.59, 4.66, 4.95], [4.91, 2.59, 5.87], [1.6, 3.44, 7.69], [8.48, 0.66, 4.1], [4.9, 6.91, 4.12], [3.44, 1.05, 1.95], [1.5, 8.04, 9.96], [3.75, 9.81, 6.25], [6.61, 2.23, 8.62], [7.07, 7.48, 0.97], [8.51, 1.74, 1.23], [2.92, 3.68, 1.08], [5.07, 5.09, 1.97], [9.34, 2.48, 8.84], [8.6, 0.1, 7.17], [5.46, 10.15, 3.99], [6.17, 2.42, 2.9], [1.01, 6.54, 7.65], [7.66, 8.01, 4.18], [4.59, 4.77, 9.1], [3.88, 7.92, 8.4], [8.59, 7.67, 8.28], [3.71, 5.12, 6.54], [9.86, 7.53, 2.6], [2.58, 3.34, 3.95], [6.24, 7.9, 6.93]], "O": [[6.13, 3.54, 1.62], [0.23, 3.22, 6.45], [4.02, 4.86, 0.44], [3.25, 3.25, 5.56], [5.36, 1.07, 9.81], [9.5, 6.24, 7.69], [9.98, 2.43, 3.83], [2.25, 9.6, 5.39], [7.9, 2.46, 9.98], [5.33, 4.44, 6.28], [1.42, 9.92, 9.84], [4.77, 8.62, 3.64], [7.87, 8.73, 7.0], [6.99, 6.57, 7.91], [3.39, 10.14, 7.99], [9.72, 0.79, 8.57], [5.59, 8.58, 8.67], [1.92, 1.66, 7.91], [2.05, 8.01, 8.08], [8.45, 1.26, 5.75], [10.25, 9.77, 6.54], [3.33, 3.56, 8.52], [1.33, 7.59, 3.4], [10.15, 1.05, 1.27], [4.52, 8.28, 6.57], [10.07, 10.15, 3.74], [8.14, 2.99, 7.64], [8.39, 4.35, 3.99], [7.21, 0.54, 8.23], [1.27, 4.6, 3.99], [3.21, 2.02, 0.47], [6.18, 2.87, 4.6], [7.98, 0.1, 0.57], [5.04, 1.07, 2.74], [10.07, 8.59, 8.77], [1.03, 6.27, 9.64], [1.94, 5.11, 7.06], [5.12, 2.07, 7.57], [7.98, 8.17, 9.89], [6.45, 7.21, 5.21], [2.23, 1.75, 3.11], [6.46, 5.86, 0.91], [4.75, 0.7, 5.4], [5.75, 8.71, 1.01], [7.96, 4.75, 6.11], [2.97, 9.69, 1.89], [7.98, 7.73, 2.43], [9.37, 7.78, 4.39], [4.05, 6.61, 2.43], [0.19, 8.37, 1.1], [8.6, 5.07, 9.77], [4.19, 6.12, 8.05], [5.82, 5.44, 3.6], [9.93, 5.86, 1.96], [3.72, 3.81, 2.69], [0.99, 7.18, 5.92], [1.23, 3.96, 1.3], [0.38, 3.6, 9.06], [3.55, 6.2, 5.09], [3.3, 7.87, 10.21], [7.7, 1.55, 2.79], [6.23, 4.05, 9.1], [8.92, 3.57, 1.47], [7.18, 9.73, 4.25]], "Ti": [[1.78, 6.31, 4.54], [6.42, 9.85, 9.69], [7.95, 5.07, 7.92], [4.05, 8.28, 1.63], [1.29, 10.09, 8.05], [0.1, 4.96, 0.23], [9.64, 9.66, 0.05], [3.7, 1.65, 8.8], [8.99, 3.12, 5.67], [9.79, 4.2, 2.95], [0.62, 8.92, 5.07]]}}, "density": {"method": "The volume that VASP's r²SCAN+rVV10 gave after the learned potential's quench.", "known_error": "It was 4% from the measured density (root mean square) in 45 oxide glasses and dense films.", "g_per_cm3": 3.52}, "thermal_conductivity": {"method": "Calculated by the harmonic theory of Allen and Feldman, in r²SCAN+rVV10 without spin, by our plane-wave PAW DFT code. That relaxed the cell's atoms again at its volume, to 0.003 eV/Å, and found its force constants by perturbation theory, at 500 eV and Γ. They were interpolated to 4×4×4 wavevectors, with the long-ranged forces of the Born charges. A mode's diffusivity sums its couplings to the others by the heat flux, and we gave that sum's delta function a Gaussian's standard deviation of 1.4 meV, which is four spacings of the lower half of the modes. The modes have Bose–Einstein statistics, and the structure is frozen at every temperature. Anharmonicity, the long free paths of sound waves, any electrons' heat and a film's interfaces are left out.", "known_error": "It usually reads low, and it failed its check on films. For about 55 bulk oxide glasses at room temperature, it gave a median 0.8 of the measured value, and 0.65 to 1.1 for eight in ten. About a quarter of those were measured as diffusivities, which we multiplied by our own heat capacities. For 19 oxide and nitride films the median was 0.8 too, but that range was 0.5 to 1.6, and it predicted the changes between one laboratory's films no better than assuming none. In–Zn and In–Ga–Zn oxides read 0.45 to 0.75, and no oxide of Hf or Zr could be checked. Other temperatures are nearly unchecked, and the cold values can be much lower still, as Si₃N₄'s was at 100 K.", "cautions": ["Some of these results are doubtful; see the notes after them."], "at_300_k_w_per_m_k": 1.49, "along_x_y_and_z_at_300_k_w_per_m_k": [1.55, 1.47, 1.43], "by_temperature_w_per_m_k": {"100 K": 0.563, "150 K": 0.9, "200 K": 1.16, "250 K": 1.35, "300 K": 1.49, "400 K": 1.66, "500 K": 1.76, "600 K": 1.82}, "notes_on_the_results": {"cautions": ["In this cell, halving or doubling the Gaussian changes the value at 100 K by 11%."]}}, "dielectric_response": {"method": "Perturbation theory in r²SCAN+rVV10 by our DFT code, on a shifted 2×2×2 mesh, with the ions' part from the harmonic modes at Γ. One soft mode can dominate that part in a cell.", "known_error": "These weren't themselves checked against measurements. In 356 oxide cells both constants were a median 2% above those of a method in VASP, whose static constant erred by about 25% against measured oxides. That one was 1.6 to 1.8 times too high for five of nine films with much La or Zr, and only 0.4 to 0.6 of the four highest measured constants, those of Nb₂O₅, SrTa₂O₆, LaLuO₃ and a bismuth borate.", "electronic_dielectric_constant": 3.65, "static_dielectric_constant": 12.6, "mean_born_charges_e": {"Al": 3.01, "O": -2.06, "Ti": 4.32}}, "run_times": ["r²SCAN+rVV10 relaxation, perturbation theory with a field and Allen–Feldman sums in our DFT code (103 atoms): 378 s on 16 vCPUs (AMD EPYC)."]}